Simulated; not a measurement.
{"formula": "Mg2Ru2Si", "space_group": "P4/mbm", "property": "relaxed structure and formation energy", "method": {"name": "r²SCAN", "program": "dft", "known_error": "On alloys and other crystals with few anions or none in our tests, it missed measured formation enthalpies by 0.05 eV per atom and volumes by 1.5% on average. Its competing phases and elements may have used any of our builds. Put on one zero, their energies agreed within 0.13 meV per atom in nine of ten, but about one magnetic run in fifty ended in another state."}, "notes": ["A learned potential took the relaxation's first steps, and DFT finished it. No distortion of lower symmetry was looked for, except any that an order of spins or orbitals brings, so the crystal may be unstable against one.", "The hull is built from a list of measured and predicted phases of these elements, in the same method. Most of those were relaxed by a learned potential and then loosely by DFT, which in a few left the potential's cell as it was.", "In our tests the cohesive energies of 22 transition metals missed by 0.4 eV per atom on average, and a compound carries its elements' errors in proportion.", "The states at the Fermi level are averaged over about 0.1 eV.", "The formation energy is relative to hcp Mg, hcp Ru and diamond Si.", "Our list of phases has no other structure of this formula, so none was compared."], "caution": "Some of these results are doubtful; see the notes after them.", "structure": {"cell": {"a": 6.111, "c": 4.29}, "sites": [["Mg", "4g", 0.1663, 0.6663, 0], ["Ru", "4h", 0.3557, 0.8557, 0.5], ["Si", "2b", 0, 0, 0.5]], "relaxed_in": "r²SCAN", "before_relaxation": {"source": "a calculated one from the Open Quantum Materials Database", "space_group": "P4/mbm", "cell": {"a": 6.167, "c": 4.303}, "sites": [["Mg", "4g", 0.1655, 0.6655, 0], ["Ru", "4h", 0.3552, 0.8552, 0.5], ["Si", "2b", 0, 0, 0.5]]}}, "values": {"formation_energy_eV_per_atom": -0.35, "energy_above_hull_meV_per_atom": 20, "cohesive_energy_eV_per_atom": 4.49, "band_gap_eV": 0.0, "states_at_fermi_level_per_eV_per_atom": 0.57, "unenhanced_sommerfeld_coefficient_mJ_per_K2_per_mol_of_atoms": 1.35, "density_g_per_cm3": 5.78, "volume_Å3_per_atom": 16.02, "magnetic_order": "antiferromagnetic", "kind_of_order_is_decided_in_this_method": false, "net_moment_μB_per_formula_unit": 0.0, "dimensions_of_bonding": 3, "is_polar": false, "nearest_neighbours_Å": {"Ru–Si": 2.35, "Mg–Ru": 2.7}, "neighbours": {"Mg": "6 Ru (2 at 2.70 and 4 at 2.87 Å), 5 Mg (1 at 2.87 and 4 at 3.22 Å) and 4 Si at 3.13 Å", "Ru": "2 Si at 2.35 Å, 1 Ru at 2.49 Å and 6 Mg (2 at 2.70 and 4 at 2.87 Å)", "Si": "4 Ru at 2.35 Å and 8 Mg at 3.13 Å [distorted cuboctahedron]"}, "lowest_mixture_of_other_formulas": [{"formula": "Mg3Ru2", "space_group": "P4_132", "share_of_atoms": 0.455, "formation_energy_eV_per_atom": -0.138, "structure_is_from": "the Materials Project"}, {"formula": "MgRuSi", "space_group": "Pnma", "share_of_atoms": 0.327, "formation_energy_eV_per_atom": -0.518, "structure_is_from": "OQMD"}, {"formula": "MgRu6Si5", "space_group": "Immm", "share_of_atoms": 0.218, "formation_energy_eV_per_atom": -0.632, "structure_is_from": "Alexandria"}], "energy_above_that_mixture_meV_per_atom": 20}, "notes_on_the_results": {"notes": ["The relaxed crystal is itself among the listed phases, one from OQMD.", "The magnetic order is undecided, since the lowest states are too close to rank with confidence. DFT often gives a metal weak moments that the real one lacks, so this one's may not be real."]}, "run_times": {"relaxation_and_ground_state": ["The learned potential PET-MAD, first guess at the structure, which DFT may not use (10 atoms): 10 s on 4 vCPUs (AMD EPYC).", "r²SCAN single point, 11 runs: from 4 s (10 atoms, 192 k-points, light settings) to 39 s (20 atoms, 100 k-points, spin-polarised, light settings) on 4 vCPUs (AMD EPYC), summing to 3.2 min.", "r²SCAN single point, 6 runs (20 atoms, spin-polarised): from 8 s (96 k-points, light settings) to 17 s (256 k-points) on 16 vCPUs (AMD EPYC), summing to 70 s.", "r²SCAN relaxation (10 atoms, 216 k-points, 6 steps): 11 s on 4 vCPUs (AMD EPYC).", "r²SCAN single point with band energies (20 atoms, 256 k-points, bands at 88 k-points, spin-polarised): 35 s on 16 vCPUs (AMD EPYC).", "Together these used 42 vCPU-minutes."]}}